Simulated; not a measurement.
{"material": "ZnS with Mg on 4.17% of the cation sites, stress-free", "series": ["Wurtzites with 2 Mg on cation sites, in a cell of 48 formula units, stress-free: the host changes", "ZnS with 2 X on cation sites, in a cell of 48 formula units, stress-free: the element X changes", "ZnS with n Mg on cation sites, in a cell of 48 formula units, stress-free: the number n changes"], "method": "Plane-wave PAW DFT in our DFT code, with static nuclei, in a neutral periodic cell of 48 formula units, Zn46Mg2S48. Structures were searched with the learned potential PET-MAD, which also proposed the steps, and relaxed on r²SCAN+rVV10's forces at the k-point (¼, ¼, ¼). Values in r²SCAN, PBEsol and LDA are each relaxed again in that functional, on its own lattice, and HSE06's are single points on the r²SCAN+rVV10 structures. Energies, gaps and charges are taken on four k-points that include Γ, after a search for lower electronic states, which also tries spin in the main method, and in the others if the gap is narrow. A gap is between the last filled and the first empty level there, a defect's included. The smooth cutoff is centred at 570 eV, or 510 eV in HSE06. The cell's size and c/a are free, and it keeps its hexagonal or cubic shape. The cations are in one fixed quasi-random arrangement. Coordinations are Hoppe's effective ones, with their weighted bond lengths. The layered structure is the wurtzite's own cell, relaxed with each column's mean buckling held at zero, so it needn't be a minimum. Rock salt and zinc blende have a quasi-random arrangement of their own. Two cells' levels are lined up by the mean electrostatic potential at their S atoms. There is no vibrational, surface or interface energy.", "known_errors": ["The checks against measurements give mean differences, for r²SCAN+rVV10 unless another method is named. Our marks were set beforehand. A value's is in brackets, and changes between compositions or stresses have to be within 50% of their size, with 80% going the right way.", "The lattice constant a, against AlScN and GaScN films: 0.8% off on 13 values (mark 1%); the changes are 31% off; 9 of 9 go the right way. This met our marks.", "The ratio c/a, against AlScN, AlBN, GaScN and ZnMgO films: 0.9% off on 20 values (mark 1.5%); the changes are 33% off; 12 of 12 go the right way. This met our marks.", "The HSE06 gap, against AlScN, AlBN, AlYN and ZnMgO films: 12% off on 13 values (mark 10%); the changes are 39% off; 7 of 8 go the right way. This missed our marks.", "The dopant's share past which rock salt is lower than wurtzite, against where it first appears in films: 33% off on 4 values (mark 25%). This missed our marks. It's 49% against 35 to 40% in AlScN, 37% against 58% in ZnMgO, and 19% against 30% in AlCrN.", "Other dopants weren't checked, nor the effects of vacancies or strain.", "VASP's r²SCAN+rVV10 differs by 1% on 7 energies (of 339 meV per formula unit on average).", "In undoped crystals, on 33 energies (of 350 meV per formula unit on average), the differences from the RPA are 3% for r²SCAN+rVV10, 5% for r²SCAN, 9% for PBEsol, 6% for LDA and 4% for HSE06.", "A doped cell's stress-free phases are searched twice, the second time harder. So a lower form may remain.", "Another quasi-random arrangement of the dopants changed 36 energies between phases by 5% on average, and 27 meV per formula unit at most."], "energy_over_the_wurtzite_phase_meV_per_formula_unit": {"layered hexagonal (held flat)": {"r²SCAN+rVV10": 336.6, "r²SCAN": 335.1, "PBEsol": 327.1, "LDA": 346.6, "HSE06": 323.3, "methods_agree_on_the_sign": "yes"}, "zinc blende": {"r²SCAN+rVV10": -5.0, "r²SCAN": -4.5, "PBEsol": -4.7, "LDA": -6.1, "HSE06": -2.5, "methods_agree_on_the_sign": "yes"}}, "lowest_of_these": {"r²SCAN+rVV10": "zinc blende", "r²SCAN": "zinc blende", "PBEsol": "zinc blende", "LDA": "zinc blende", "HSE06": "zinc blende"}, "changes": {"from": "ZnS, stress-free", "the layered hexagonal (held flat) phase's energy over the wurtzite phase's, in meV per formula unit": {"r²SCAN+rVV10": -13.1, "r²SCAN": -13.8, "PBEsol": -14.1, "LDA": -15.0, "HSE06": -11.8, "methods_agree_on_the_sign": "yes"}, "the zinc blende phase's energy over the wurtzite phase's, in meV per formula unit": {"r²SCAN+rVV10": 0.8, "r²SCAN": 0.8, "PBEsol": 0.9, "LDA": 0.8, "HSE06": 0.7, "methods_agree_on_the_sign": "too close to tell"}, "the wurtzite phase's gap, in eV": {"r²SCAN+rVV10": 0.04, "r²SCAN": 0.04, "PBEsol": 0.03, "LDA": 0.04, "HSE06": 0.03, "methods_agree_on_the_sign": "too close to tell"}, "the wurtzite phase's last filled and first empty levels, in eV": {"HSE06": [-0.06, -0.03]}}, "phases": {"wurtzite": {"search": "PET-MAD relaxed 51 starts, of which 51 kept this phase, and r²SCAN+rVV10 refined 2.", "r²SCAN+rVV10": {"a_A": 3.8, "c_A": 6.236, "c_over_a": 1.641, "mean_u": 0.3742, "least_and_most_buckling_of_a_column_A": [0.74, 0.79], "volume_per_cation_site_A3": 38.99, "by_element": {"Zn": {"coordination": 4.0, "bond_A": 2.327, "bader_charge_e": 0.97}, "Mg": {"coordination": 4.0, "bond_A": 2.413, "bader_charge_e": 1.67}, "S": {"coordination": 4.0, "bond_A": 2.33, "bader_charge_e": -1.0}}}, "r²SCAN": {"a_A": 3.816, "c_A": 6.259}, "PBEsol": {"a_A": 3.792, "c_A": 6.22}, "LDA": {"a_A": 3.748, "c_A": 6.156}, "gap_eV": {"r²SCAN+rVV10": 2.82, "r²SCAN": 2.82, "PBEsol": 2.19, "LDA": 2.23, "HSE06": 3.53}}, "layered hexagonal (held flat)": {"r²SCAN+rVV10": {"a_A": 3.953, "c_A": 5.787, "c_over_a": 1.464, "mean_u": 0.5, "least_and_most_buckling_of_a_column_A": [0.0, 0.0], "volume_per_cation_site_A3": 39.15, "by_element": {"Zn": {"coordination": 3.3, "bond_A": 2.301, "bader_charge_e": 1.0}, "Mg": {"coordination": 4.5, "bond_A": 2.487, "bader_charge_e": 1.69}, "S": {"coordination": 3.4, "bond_A": 2.309, "bader_charge_e": -1.03}}}, "r²SCAN": {"a_A": 3.945, "c_A": 5.964}, "PBEsol": {"a_A": 3.956, "c_A": 5.685}, "LDA": {"a_A": 3.917, "c_A": 5.599}, "gap_eV": {"r²SCAN+rVV10": 1.93, "r²SCAN": 2.1, "PBEsol": 1.25, "LDA": 1.15, "HSE06": 2.63}, "last_filled_and_first_empty_levels'_shifts_from_the_wurtzite_phase_eV": {"HSE06": [0.11, -0.79]}}, "rock salt": {"search": "PET-MAD relaxed 67 starts, of which 18 kept this phase, and r²SCAN+rVV10 refined 4.", "not_found": "In r²SCAN+rVV10 it distorted past our own limit of 0.40 Å rms. It ended 0.63 Å rms from that lattice's sites. That end lies at +482.8 meV per formula unit from the wurtzite phase."}, "zinc blende": {"search": "PET-MAD relaxed 51 starts, of which 51 kept this phase, and r²SCAN+rVV10 refined 2.", "r²SCAN+rVV10": {"a_A": 5.381, "volume_per_cation_site_A3": 38.94, "by_element": {"Zn": {"coordination": 4.0, "bond_A": 2.326, "bader_charge_e": 0.97}, "Mg": {"coordination": 4.0, "bond_A": 2.412, "bader_charge_e": 1.67}, "S": {"coordination": 4.0, "bond_A": 2.329, "bader_charge_e": -0.99}}}, "r²SCAN": {"a_A": 5.401}, "PBEsol": {"a_A": 5.368}, "LDA": {"a_A": 5.309}, "gap_eV": {"r²SCAN+rVV10": 2.75, "r²SCAN": 2.75, "PBEsol": 2.12, "LDA": 2.16, "HSE06": 3.47}, "last_filled_and_first_empty_levels'_shifts_from_the_wurtzite_phase_eV": {"HSE06": [-0.02, -0.08]}}}, "r²SCAN+rVV10_structure_of_the_wurtzite_phase": {"cell_A": [[11.399, 0.0, 0.0], [0.0, 13.163, 0.0], [0.0, 0.0, 12.472]], "fractional_positions": {"Zn": "0.9999 0.0004 0.9998; 0.1662 0.2506 0.9998; 0.0009 0.1670 0.2505; 0.1664 0.4175 0.2499; 0.9989 0.0000 0.5001; 0.1658 0.2523 0.5002; 0.0002 0.1668 0.7497; 0.1665 0.4170 0.7500; 0.0000 0.4999 0.0002; 0.1666 0.7492 0.9999; 0.0009 0.6666 0.2501; 0.1653 0.9157 0.2483; 0.9990 0.4997 0.5001; 0.1653 0.7481 0.5000; 0.0003 0.6664 0.7499; 0.1659 0.9161 0.7518; 0.3331 0.0002 0.0005; 0.5003 0.2502 0.9999; 0.3322 0.1684 0.2486; 0.4993 0.4148 0.2500; 0.5009 0.2520 0.5000; 0.3331 0.1676 0.7516; 0.4995 0.4164 0.7500; 0.3333 0.4999 0.0003; 0.4989 0.7501 0.9982; 0.3320 0.6665 0.2505; 0.4998 0.9177 0.2484; 0.3334 0.5001 0.4998; 0.5008 0.7486 0.5019; 0.3328 0.6663 0.7497; 0.5006 0.9169 0.7517; 0.6672 0.0005 0.0002; 0.8336 0.2496 0.0000; 0.6667 0.1666 0.2502; 0.8342 0.4144 0.2499; 0.6680 0.0000 0.5000; 0.8335 0.2493 0.4999; 0.6666 0.1667 0.7499; 0.8338 0.4160 0.7501; 0.6669 0.4985 0.9983; 0.8346 0.7508 0.9983; 0.8348 0.9186 0.2501; 0.6678 0.4988 0.5021; 0.8341 0.7507 0.5019; 0.6668 0.6665 0.7505; 0.8334 0.9174 0.7498", "Mg": "0.3332 0.0002 0.4987; 0.6669 0.6664 0.2488", "S": "0.0007 0.0014 0.1864; 0.1658 0.2513 0.1865; 0.0005 0.1667 0.4374; 0.1660 0.4182 0.4368; 0.0004 0.0001 0.6871; 0.1667 0.2504 0.6872; 0.0002 0.1667 0.9366; 0.1666 0.4170 0.9369; 0.9994 0.5000 0.1871; 0.1666 0.7492 0.1865; 0.9987 0.6657 0.4371; 0.1608 0.9132 0.4347; 0.9998 0.4999 0.6869; 0.1665 0.7500 0.6869; 0.0003 0.6661 0.9365; 0.1663 0.9162 0.9384; 0.3321 0.0010 0.1879; 0.5001 0.2490 0.1866; 0.3331 0.1733 0.4349; 0.5007 0.4180 0.4370; 0.3331 0.0002 0.6927; 0.4999 0.2499 0.6871; 0.3331 0.1672 0.9383; 0.4992 0.4165 0.9366; 0.3336 0.4999 0.1873; 0.4941 0.7525 0.1843; 0.3334 0.6668 0.4375; 0.5057 0.9133 0.4348; 0.3333 0.4998 0.6867; 0.4998 0.7502 0.6886; 0.3328 0.6661 0.9363; 0.5003 0.9173 0.9381; 0.6672 0.0003 0.1868; 0.8340 0.2485 0.1869; 0.6664 0.1667 0.4372; 0.8333 0.4156 0.4370; 0.6665 0.0001 0.6870; 0.8334 0.2496 0.6868; 0.6667 0.1669 0.9368; 0.8341 0.4160 0.9367; 0.6669 0.4936 0.1846; 0.8392 0.7536 0.1846; 0.6679 0.6656 0.4428; 0.8335 0.9167 0.4370; 0.6669 0.4994 0.6887; 0.8337 0.7504 0.6885; 0.6669 0.6665 0.9379; 0.8333 0.9175 0.9365"}}, "run_times": ["one phase's search with PET-MAD, and its r²SCAN+rVV10 relaxations in our DFT code, 6 runs (96 atoms): 136 to 1,970 s each on 8 vCPUs (AMD EPYC 9755, Intel Xeon, Intel Xeon 6975P-C).", "one route's r²SCAN+rVV10 relaxations and elastic bands in our DFT code, with starts and steps from PET-MAD (96 atoms): 1,462 s on 8 vCPUs (AMD EPYC 9755).", "r²SCAN+rVV10 single points in our DFT code, with a search for lower electronic states and Bader charges (96 atoms): 1,247 s on 8 vCPUs (AMD EPYC 9755).", "the phases, bands and saddle relaxed again in r²SCAN, in our DFT code, with steps from PET-MAD (96 atoms): 1,737 s on 8 vCPUs (AMD EPYC 9755).", "r²SCAN single points in our DFT code, with a search for lower electronic states (96 atoms): 192 s on 8 vCPUs (AMD EPYC 9755).", "the phases, bands and saddle relaxed again in PBEsol, in our DFT code, with steps from PET-MAD (96 atoms): 1,220 s on 8 vCPUs (AMD EPYC 9755).", "PBEsol single points in our DFT code, with a search for lower electronic states (96 atoms): 186 s on 8 vCPUs (AMD EPYC 9755).", "the phases, bands and saddle relaxed again in LDA, in our DFT code, with steps from PET-MAD (96 atoms): 842 s on 8 vCPUs (AMD EPYC 9755).", "LDA single points in our DFT code, with a search for lower electronic states (96 atoms): 134 s on 8 vCPUs (AMD EPYC 9755).", "HSE06 single points in our DFT code, with a search for lower electronic states (96 atoms): 52 s on one H100."]}